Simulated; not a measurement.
{"formula": "Ti4Al2CO", "space_group": "P-3m1", "property": "relaxed structure and formation energy", "method": {"name": "r²SCAN", "program": "dft", "known_error": "On alloys and other crystals with few anions or none in our tests, it missed measured formation enthalpies by 0.05 eV per atom and volumes by 1.5% on average. Its competing phases and elements may have used any of our builds. Put on one zero, their energies agreed within 0.13 meV per atom in nine of ten, but about one magnetic run in fifty ended in another state."}, "notes": ["A learned potential took the relaxation's first steps, and DFT finished it. No distortion of lower symmetry was looked for, except any that an order of spins or orbitals brings, so the crystal may be unstable against one.", "The hull is built from a list of measured and predicted phases of these elements, in the same method. Most of those were relaxed by a learned potential and then loosely by DFT, which in a few left the potential's cell as it was.", "In our tests the cohesive energies of 22 transition metals missed by 0.4 eV per atom on average, and a compound carries its elements' errors in proportion.", "The states at the Fermi level are averaged over about 0.1 eV.", "A label such as Ti1 counts that element's sites, in the structure's order.", "The formation energy is relative to ω-Ti (lower in r²SCAN than its usual form), fcc Al, graphite and O₂ molecules.", "Our list of phases has no other structure of this formula, so none was compared."], "structure": {"cell": {"a": 2.996, "c": 13.756}, "sites": [["Ti", "2d", "1/3", "2/3", 0.0845], ["Ti", "2d", "1/3", "2/3", 0.4096], ["Al", "2d", "1/3", "2/3", 0.7488], ["C", "1a", 0, 0, 0], ["O", "1b", 0, 0, 0.5]], "relaxed_in": "r²SCAN", "before_relaxation": {"source": "a calculated one, made by putting other elements into a structure from the Materials Project or the Crystallography Open Database and relaxing it with the learned potential PET-OMat", "space_group": "P-3m1", "cell": {"a": 3.024, "c": 13.689}, "sites": [["Ti", "2d", "1/3", "2/3", 0.0847], ["Ti", "2d", "1/3", "2/3", 0.4099], ["Al", "2d", "1/3", "2/3", 0.7491], ["C", "1a", 0, 0, 0], ["O", "1b", 0, 0, 0.5]]}}, "values": {"formation_energy_eV_per_atom": -1.181, "energy_above_hull_meV_per_atom": 55, "cohesive_energy_eV_per_atom": 5.73, "band_gap_eV": 0.0, "states_at_fermi_level_per_eV_per_atom": 0.41, "unenhanced_sommerfeld_coefficient_mJ_per_K2_per_mol_of_atoms": 0.96, "density_g_per_cm3": 4.25, "volume_Å3_per_atom": 13.37, "magnetic_order": "none", "dimensions_of_bonding": 3, "is_polar": false, "nearest_neighbours_Å": {"Ti–C": 2.08, "Ti–O": 2.13, "Ti–Al": 2.78}, "neighbours": {"Ti1": "3 C at 2.08 Å, 3 Al at 2.87 Å and 9 Ti (3 at 2.90 and 6 at 3.00 Å)", "Ti2": "3 O at 2.13 Å, 3 Al at 2.78 Å and 9 Ti (6 at 3.00 and 3 at 3.03 Å)", "Al": "6 Ti (3 at 2.78 and 3 at 2.87 Å) and 6 Al at 3.00 Å [anticuboctahedron]", "C": "6 Ti at 2.08 Å [CTi₆ octahedron]", "O": "6 Ti at 2.13 Å [OTi₆ octahedron]"}, "lowest_mixture_of_other_formulas": [{"formula": "Ti3Al2O", "space_group": "P4_132", "share_of_atoms": 0.5, "formation_energy_eV_per_atom": -1.285, "structure_is_from": "Alexandria"}, {"formula": "Ti2AlC", "space_group": "P6_3/mmc", "share_of_atoms": 0.308, "formation_energy_eV_per_atom": -0.792, "structure_is_from": "the Materials Project"}, {"formula": "Ti6C3O2", "space_group": "C2/m", "share_of_atoms": 0.176, "formation_energy_eV_per_atom": -1.682, "structure_is_from": "Alexandria"}, {"formula": "Al2O3", "space_group": "R-3c", "share_of_atoms": 0.016, "formation_energy_eV_per_atom": -3.308, "structure_is_from": "the Materials Project"}], "energy_above_that_mixture_meV_per_atom": 55}, "notes_on_the_results": {"notes": ["Through its 3 C, Ti1 shares edges with 3 Ti, and corners with 9 Ti (Ti–C–Ti 92 to 180°). Through its 3 O, Ti2 shares edges with 3 Ti, and corners with 9 Ti (Ti–O–Ti 89 to 180°). That count leaves out Al.", "No lower state came from starting with parallel or opposed spins."]}, "run_times": {"relaxation_and_ground_state": ["The learned potential PET-MAD, first guess at the structure, which DFT may not use (8 atoms): 13 s on 4 vCPUs (Intel Xeon).", "r²SCAN single point, 10 runs: from 4 s (8 atoms, 288 k-points, spin-polarised, light settings) to 43 s (16 atoms, 144 k-points, spin-polarised, light settings) on 4 vCPUs, summing to 2.3 min.", "r²SCAN relaxation (8 atoms, 432 k-points, 6 steps): 13 s on 4 vCPUs (Intel Xeon 6975P-C).", "r²SCAN single point with band energies (8 atoms, 441 k-points, bands at 259 k-points): 6 s on 16 vCPUs (AMD EPYC).", "Together these used 13 vCPU-minutes."]}}